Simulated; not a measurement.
{"formula": "MgZn3Se4", "space_group": "P-43m", "property": "a dopant's or impurity's charge states, levels and formation energy", "of": {"defect": "Ag on Zn's site"}, "series": ["Guests on Zn's site in MgZn3Se4 (P-43m)", "Ag on Zn's site in different crystals"], "results": {"r²SCAN": {"method": {"name": "r²SCAN supercell at one k-point, searched from several starting structures in PBEsol, corrected for its size, and set against HSE06's band edges, with the energies of the states that are stable or nearly so from a larger supercell of 96 atoms", "program": "VASP 6.6.1 for the supercells and the alignment of the band edges, and our DFT code for the host's permittivities, gap in HSE06 and competing phases, with our own scripts for the search, the relaxations and the size correction", "known_error": "As it's run here, against 33 measured levels of 4d and 5d metals on a site (21 in Si or Ge), this method was 0.18 eV off on average, or 14% of the gap (35% at worst), and mostly too high, where guessing mid-gap is 26% off. Any that it didn't find in the gap (5) count as at its edge. That passed our mark. As it's run here, 23 levels of single acceptors were 0.20 eV from measured ones on average, or 48% of their mean depth, and mostly too deep. It gave no value for 1 more, which may be the harder ones. The tests of the method as it's run here weren't blind: the calculation, and our rules for which values count, were refined after results on those cases had been seen, though nothing was fitted to them. With earlier builds and no larger supercell, a blind test missed our pass mark on 15 acceptors, whose depths were 0.20 eV from measured ones on average (75% of the mean depth), and mostly too large. Localised holes have come out as much as 0.8 eV too deep, which for Zn in Ga₂O₃ was 108% of the measured depth. Formation energies were checked only for 8 interstitial 3d metals in Si, and were 0.43 eV (16%) from measured ones on average, and mostly too low.", "formation_energies": "They are VASP's, all raised by 0.01 eV, which is our DFT code's difference from it on single points at a charge of −1, each with its own elements. That is because VASP's PAW files here are lighter."}, "values": {"host_band_gap_in_HSE06_eV": 2.64, "stable_charges": [0, -1], "further_charges_may_be_stable": true, "transition_levels": [{"charges": "0/-1", "rests_on": "the carrier's orbital in the distorted cell without it, which avoids self-interaction", "above_valence_band_eV": 0.86, "below_conduction_band_eV": 1.77, "kind": "hole localised at the defect"}], "formation_energy_with_fermi_level_at_valence_band_top_eV": {"0": 0.77, "-1": 1.64}, "formation_energy_with_fermi_level_in_mid_gap_eV": 0.32, "growth_for_these_energies": {"favours_the_defect": "most", "chemical_potentials_from_elements_at_0_K_eV": {"Ag": -0.18, "Zn": -1.66}, "in_equilibrium_with": ["the phases into which the crystal would decompose, in its place", "solid AgSe₂ (structure by analogy)", "solid Ag₂Se from the Materials Project", "solid ZnSe from the Materials Project"]}, "unpaired_electrons": {"0": 1, "-1": 0}}, "bader_charges": {"method": "Bader's partition of r²SCAN's density in our DFT code, on VASP's structures and spins, in units of e. They are usually much smaller than formal charges.", "by_the_cell's_charge": {"+1": {"guest": 0.4, "atom_that_it_replaces": 0.84, "nearest_neighbours": [{"element": "Se", "count": 4, "mean_charge": -0.86, "in_the_perfect_crystal": -1.04}]}, "−1": {"guest": 0.29, "atom_that_it_replaces": 0.84, "nearest_neighbours": [{"element": "Se", "count": 4, "mean_charge": -1.04, "in_the_perfect_crystal": -1.04}]}}}, "second_code": {"method": "Our DFT code repeated the stable states in r²SCAN as single points on VASP's structures and spins, with its own PAW files and its own energies of the elements. It then searched each for a lower electronic state, with the spin free and the atoms held. The structures, the band edges, any change in a larger supercell and any hydrogen-like estimate are taken from the first calculation, so those aren't checked. For a localised carrier only the closed shell at its structure was repeated, since its energy is taken from that.", "levels_above_valence_band": {"(0/−1)": {"VASP_eV": 0.86, "dft_eV": 0.85, "difference_as_percent_of_the_gap": -0.4}}, "formation_energy_from_the_elements_in_mid_gap": {"VASP_eV": 1.79, "dft_eV": 1.8, "difference_as_percent": 0.6}, "search_by_charge": {"+1": "It found no state more than 0.05 eV lower.", "−1": "It found no state more than 0.05 eV lower."}}}, "HSE06": {"method": {"name": "HSE06 supercell at one k-point, with the atoms relaxed from where r²SCAN left them after a search in PBEsol, and corrected for its size, with r²SCAN's changes of energy in a larger supercell of 96 atoms", "program": "Our DFT code, after the semilocal runs in VASP 6.6.1, with our own scripts for the search, the relaxations and the size correction", "known_error": "As it's run here, against 33 measured levels of 4d and 5d metals on a site (21 in Si or Ge), this method was 0.12 eV off on average, or 10% of the gap (32% at worst), and mostly too high, where guessing mid-gap is 26% off. Any that it didn't find in the gap (6) count as at its edge. That passed our mark. As it's run here, 22 levels of single acceptors were 0.12 eV from measured ones on average, or 29% of their mean depth. It gave no value for 2 more, which may be the harder ones. The tests of the method as it's run here weren't blind: the calculation, and our rules for which values count, were refined after results on those cases had been seen, though nothing was fitted to them. It usually binds a localised hole less deeply than the study in r²SCAN does."}, "values": {"host_band_gap_eV": 2.64, "stable_charges": [1, 0, -1], "transition_levels": [{"charges": "+1/0", "above_valence_band_eV": 0.17, "below_conduction_band_eV": 2.47}, {"charges": "0/-1", "above_valence_band_eV": 0.54, "below_conduction_band_eV": 2.1}], "capture_of_a_carrier": {"charge_before": 0, "captures": "electron", "zero_phonon_line_eV": 2.1, "relaxation_energy_eV": 0.25, "mean_phonon_energy_meV": 25, "huang_rhys_factor": 10.0, "classical_barrier_to_nonradiative_capture_eV": 3.47, "emission_peak_if_radiative_eV": 1.85, "emission_width_at_300_K_eV": 0.28}}}, "DD-RSH-CAM": {"method": {"name": "DD-RSH-CAM supercell at one k-point, with the atoms relaxed from where r²SCAN left them after a search in PBEsol, and corrected for its size, with r²SCAN's changes of energy in a larger supercell of 96 atoms", "program": "Our DFT code, after the semilocal runs in VASP 6.6.1, with our own scripts for the search, the relaxations and the size correction", "known_error": "As it's run here, against 31 measured levels of 4d and 5d metals on a site (21 in Si or Ge), this method was 0.17 eV off on average, or 13% of the gap (32% at worst), and mostly too high, where guessing mid-gap is 25% off. Any that it didn't find in the gap (6) count as at its edge. That passed our mark. It gave no value for 2 more. As it's run here, 20 levels of single acceptors were 0.53 eV from measured ones on average, or 122% of their mean depth, and mostly too deep. We count that as a miss. It gave no value for 4 more, which may be the harder ones. The tests of the method as it's run here weren't blind: the calculation, and our rules for which values count, were refined after results on those cases had been seen, though nothing was fitted to them. Localised holes have come out over 1 eV too deep, which for Li in MgO is over 150% of the measured depth."}, "values": {"host_band_gap_eV": 3.37, "stable_charges": [1, 0, -1], "transition_levels": [{"charges": "+1/0", "above_valence_band_eV": 0.45, "below_conduction_band_eV": 2.93}, {"charges": "0/-1", "above_valence_band_eV": 0.78, "below_conduction_band_eV": 2.59}], "capture_of_a_carrier": {"charge_before": 0, "captures": "electron", "zero_phonon_line_eV": 2.59, "relaxation_energy_eV": 0.26, "mean_phonon_energy_meV": 25, "huang_rhys_factor": 10.4, "classical_barrier_to_nonradiative_capture_eV": 5.22, "emission_peak_if_radiative_eV": 2.33, "emission_width_at_300_K_eV": 0.28}}}}, "agreement": "The functionals r²SCAN, HSE06 and DD-RSH-CAM agree that this defect can turn negative (an acceptor level), but not on whether it can also turn positive (a donor level): in r²SCAN it is stable at a charge of 0 and −1; in HSE06 and DD-RSH-CAM at +1, 0 and −1. A level counts here however deep it is, and needn't dope the crystal. In r²SCAN a state at a disputed charge isn't counted, so that difference may not be real. Further charges may be stable in r²SCAN. Of the levels that can be compared, (0/−1) differs most: r²SCAN, HSE06 and DD-RSH-CAM put it 33%, 20% and 23% of the way up their gaps, and differ by 13% of the gap. These results aren't independent: the hybrids start from r²SCAN's structures and spins, or from each other's, and try no other charge, and r²SCAN takes HSE06's band edges.", "formation_energy_from_the_elements_in_mid_gap": {"about": "The guest comes from its element at 0 K, and any atom that it replaces returns to its own, so no compound limits their chemical potentials. The Fermi level is in the middle of HSE06's gap, and each method has its own lowest charge there. The elements have r²SCAN's structures and magnetic orders in each method, but for weak moments and moves worth under 0.05 eV, and any change that r²SCAN found in a larger supercell is added in each. Unless it's noted otherwise, the r²SCAN and rev-vdW-DF2 values are VASP's, shifted by our DFT code's difference from it on single points in r²SCAN. The HSE06 value comes from the same code and supercells as its levels, with no dispersion forces. The rev-vdW-DF2 value comes from single points in VASP on r²SCAN's structures and spins, at each charge within 0.5 eV of the lowest in r²SCAN. HSE06's and rev-vdW-DF2's formation energies haven't been checked against measurements.", "r²SCAN": {"program": "VASP, shifted towards our DFT code", "charge": -1, "energy_eV": 1.8}, "HSE06": {"program": "our DFT code", "charge": -1, "energy_eV": 1.81, "by_charge_with_fermi_level_at_valence_band_top_eV": {"+1": 2.42, "0": 2.59, "−1": 3.13}}, "rev-vdW-DF2": {"program": "VASP, shifted towards our DFT code", "charge": -1, "energy_eV": 1.77}, "agreement": {"on_the_sign": "they agree", "spread_eV": 0.04, "spread_as_percent_of_the_mean_size": 2}}, "explaining_quantities": {"about": "These are for the first supercell, and the charges that came out stable, except those whose energy is only an estimate. Each functional relaxes from the last one's structure, and stops once it's predicted to gain under 8 meV more (16 in r²SCAN, after its first step), so distances may be a few hundredths of an Å off its own minimum, or still the last one's. One k-point can split bonds that should be equal, by as much as 6% for a soft centre in a narrow gap, and so a splitting of that size doesn't show a real distortion. A guest's move off its site may be false too. Orbitals are Kohn–Sham ones at the supercell's one k-point, which misses the band edges, and count from that functional's own valence-band top with no correction for the cell's charge, so they aren't transition levels. The nearest atoms needn't all be bonded.", "host_band_edges_on_r²SCAN's_structure_with_the_mean_potentials_aligned": {"r²SCAN": {"valence_band_top_eV": 0.0, "conduction_band_bottom_eV": 2.12}, "HSE06": {"valence_band_top_eV": -0.35, "conduction_band_bottom_eV": 2.29}}, "host_static_permittivity_in_r²SCAN_principal_values": [8.8, 8.8, 8.8], "r²SCAN": {"moments_and_shares": "within VASP's atomic spheres", "nearest_atoms_of_the_replaced_atom_Å": {"Se": [2.46, 2.46, 2.47, 2.47]}, "by_charge": {"+1": {"is_settled": false, "nearest_atoms_Å": {"Se": [2.57, 2.58, 2.61, 2.61]}, "guest_off_its_site_Å": 0.05, "largest_move_of_a_host_atom_Å": 0.17, "the_cell's_moment_μB": 2, "moment_on_the_guest_μB": 0.26, "highest_filled_orbital": {"eV": -0.29, "percent_on_the_guest": 11}, "lowest_empty_orbital": {"eV": -0.1, "percent_on_the_guest": 20}}, "0": {"nearest_atoms_Å": {"Se": [2.57, 2.58, 2.58, 2.59]}, "guest_off_its_site_Å": 0.01, "largest_move_of_a_host_atom_Å": 0.15, "percent_of_the_trapped_carrier_on_the_guest": 36}, "-1": {"nearest_atoms_Å": {"Se": [2.62, 2.62, 2.62, 2.63]}, "guest_off_its_site_Å": 0.0, "largest_move_of_a_host_atom_Å": 0.16, "the_cell's_moment_μB": 0, "highest_filled_orbital": {"eV": 0.3, "percent_on_the_guest": 33}, "lowest_empty_orbital": {"eV": 3.68, "percent_on_the_guest": 0}}}}, "HSE06": {"moments_and_shares": "Hirshfeld's and Voronoi's, in our DFT code", "nearest_atoms_of_the_replaced_atom_Å": {"Se": [2.46, 2.46, 2.47, 2.47]}, "by_charge": {"+1": {"nearest_atoms_Å": {"Se": [2.55, 2.56, 2.59, 2.6]}, "guest_off_its_site_Å": 0.06, "largest_move_of_a_host_atom_Å": 0.17, "the_cell's_moment_μB": 2, "moment_on_the_guest_μB": 0.31, "highest_filled_orbital": {"eV": -0.33, "percent_on_the_guest": 8}, "lowest_empty_orbital": {"eV": 0.29, "percent_on_the_guest": 16}}, "0": {"nearest_atoms_Å": {"Se": [2.58, 2.59, 2.59, 2.59]}, "guest_off_its_site_Å": 0.01, "largest_move_of_a_host_atom_Å": 0.16, "the_cell's_moment_μB": 1, "moment_on_the_guest_μB": 0.2, "highest_filled_orbital": {"eV": -0.09, "percent_on_the_guest": 14}, "lowest_empty_orbital": {"eV": 0.55, "percent_on_the_guest": 21}}, "-1": {"nearest_atoms_Å": {"Se": [2.6, 2.6, 2.61, 2.61]}, "guest_off_its_site_Å": 0.0, "largest_move_of_a_host_atom_Å": 0.14, "the_cell's_moment_μB": 0, "highest_filled_orbital": {"eV": 0.2, "percent_on_the_guest": 20}, "lowest_empty_orbital": {"eV": 4.26, "percent_on_the_guest": 0}}}}, "DD-RSH-CAM": {"moments_and_shares": "Hirshfeld's and Voronoi's, in our DFT code", "nearest_atoms_of_the_replaced_atom_Å": {"Se": [2.47, 2.47, 2.47, 2.47]}, "by_charge": {"+1": {"nearest_atoms_Å": {"Se": [2.55, 2.56, 2.6, 2.61]}, "guest_off_its_site_Å": 0.06, "largest_move_of_a_host_atom_Å": 0.17, "the_cell's_moment_μB": 2, "moment_on_the_guest_μB": 0.28, "highest_filled_orbital": {"eV": -0.29, "percent_on_the_guest": 8}, "lowest_empty_orbital": {"eV": 0.8, "percent_on_the_guest": 15}}, "0": {"nearest_atoms_Å": {"Se": [2.58, 2.58, 2.59, 2.59]}, "guest_off_its_site_Å": 0.0, "largest_move_of_a_host_atom_Å": 0.16, "the_cell's_moment_μB": 1, "moment_on_the_guest_μB": 0.19, "highest_filled_orbital": {"eV": -0.05, "percent_on_the_guest": 12}, "lowest_empty_orbital": {"eV": 1.03, "percent_on_the_guest": 19}}, "-1": {"nearest_atoms_Å": {"Se": [2.6, 2.6, 2.61, 2.61]}, "guest_off_its_site_Å": 0.0, "largest_move_of_a_host_atom_Å": 0.14, "the_cell's_moment_μB": 0, "highest_filled_orbital": {"eV": 0.2, "percent_on_the_guest": 16}, "lowest_empty_orbital": {"eV": 4.98, "percent_on_the_guest": 0}}}}}, "structure": {"host": {"relaxed_in": "r²SCAN", "relaxed_by": "our DFT code", "cell": {"a": 5.738}, "sites": [["Mg", "1a", 0, 0, 0], ["Zn", "3c", 0, 0.5, 0.5], ["Se", "4e", 0.2562, 0.2562, 0.2562]], "starting_structure": "an ordered model of a disordered alloy, made by putting other elements into a structure from the Materials Project or the Crystallography Open Database and relaxing it with the learned potential PET-OMat"}, "defect_in_r²SCAN": {"supercell_vectors_Å": [[-5.738, -5.738, 5.738], [-5.738, 5.738, 5.738], [-5.738, 0.0, -11.475]], "the_16_nearest_atoms_from_the_guest_by_charge_Å": {"+1, not settled": [["Se", 1.64, -1.37, -1.44], ["Se", -1.63, -1.37, 1.45], ["Se", -1.61, 1.48, -1.42], ["Se", 1.61, 1.48, 1.43], ["Mg", -0.02, -2.77, -2.83], ["Mg", 0.03, -2.77, 2.84], ["Mg", 0.0, 2.9, -2.84], ["Mg", 0.0, 2.9, 2.86], ["Zn", -2.93, -2.85, -0.03], ["Zn", 2.94, -2.85, 0.03], ["Zn", -2.94, 0.01, -2.9], ["Zn", 2.94, 0.01, 2.9], ["Zn", 2.95, 0.08, -2.91], ["Zn", -2.96, 0.07, 2.92], ["Zn", 2.93, 2.96, -0.04], ["Zn", -2.93, 2.96, 0.04]], "0": [["Se", -1.59, -1.38, 1.48], ["Se", -1.59, 1.38, -1.48], ["Se", 1.58, -1.39, -1.49], ["Se", 1.59, 1.41, 1.49], ["Mg", 0.01, -2.82, 2.85], ["Mg", 0.0, -2.83, -2.86], ["Mg", -0.01, 2.84, -2.86], ["Mg", 0.02, 2.85, 2.86], ["Zn", -2.89, 2.85, 0.0], ["Zn", 2.9, 2.84, 0.01], ["Zn", 2.9, -2.84, -0.02], ["Zn", -2.89, -2.85, 0.0], ["Zn", 2.94, -0.01, 2.92], ["Zn", -2.94, -0.03, -2.93], ["Zn", 2.96, -0.01, -2.92], ["Zn", -2.96, 0.01, 2.93]], "-1": [["Se", 1.57, -1.49, -1.47], ["Se", -1.57, -1.49, 1.48], ["Se", -1.58, 1.48, -1.49], ["Se", 1.57, 1.48, 1.49], ["Mg", 0.01, -2.87, -2.86], ["Mg", -0.02, 2.87, -2.86], ["Mg", -0.01, -2.87, 2.87], ["Mg", 0.02, 2.87, 2.86], ["Zn", 2.89, 2.87, 0.03], ["Zn", -2.89, 2.87, -0.02], ["Zn", 2.9, -0.04, -2.86], ["Zn", -2.9, -0.04, 2.87], ["Zn", -2.9, 0.02, -2.87], ["Zn", 2.9, 0.02, 2.87], ["Zn", -2.9, -2.91, 0.04], ["Zn", 2.9, -2.91, -0.04]]}}}, "notes": {"on all the methods": ["Charges from +1 to −3 were calculated, in a supercell of 48 atoms whose images lie 9.9 Å apart. There, at one mean-value k-point, away from Γ, VASP relaxed 26 defect structures with PBEsol, and then, with r²SCAN, the best at each charge that the defect held. A relaxation stops, often at its first step in the second functional, once it is predicted to gain under 4 meV more in the first or 8 meV in the second (16 after its first step), and that gain is counted. One that runs out of steps may have up to 50 meV left. The size correction (after Kumagai and Oba) uses a static permittivity of 8.8. Of the structures in PBEsol, 12 began from random distortions, at charges of +1, 0 and −1. Where PBEsol left other forms near the best there, the lowest few were relaxed in r²SCAN too. That stage found no clearly lower state that is counted.", "Only the nearest neighbours are listed, so longer bonds may be left out.", "Every value leaves out spin–orbit coupling, which in r²SCAN narrows the host's gap by 0.12 eV (6%).", "The host was relaxed with its symmetry kept. On a coarser k-mesh that both codes took, VASP's gap with the supercell's PAW files differs from our DFT code's in HSE06 by −0.017 eV (−0.7%), and in DD-RSH-CAM by −0.040 eV (−1.2%).", "DD-RSH-CAM's share of exact exchange comes from the electronic permittivity in r²SCAN, and wasn't made self-consistent. Fitted to the screening in the random-phase approximation on r²SCAN's bands, its inverse range is 1.21 Å⁻¹.", "The search can still miss a lower structure. In 91 settled defects of a random sample, twelve further random starting structures at each charge that they held lowered the least energy at some Fermi level by over 0.1 eV in 11, in r²SCAN's first supercell. The median of those falls was 0.4 eV (17% of the gap), and the largest 1.9 eV. Counting unstable charges too, 27 of 424 states fell by over 0.1 eV. This record's values include no such further random structures.", "To scale any error here, 0.1 eV is 3.8% of this crystal's gap in HSE06. The tests and other runs of ours that the methods' notes cite mostly used earlier builds of the programs."], "on r²SCAN": ["Aligned by the mean electrostatic potential, HSE06's valence-band top lies 0.35 eV below r²SCAN's, and its conduction-band bottom 0.17 eV above r²SCAN's, whose gap is 2.12 eV with the supercell's settings. Unless it is said below, a deep level stays put while those edges move, so its depth changes by that edge's shift.", "With r²SCAN, VASP also relaxed the states that are stable or nearly so in a larger supercell, of 96 atoms whose images lie 14.1 Å apart, and corrected them likewise. That changed their energies by −0.24 eV at +1, −0.03 eV at 0, −0.01 eV at 0 with the hole trapped and −0.01 eV at −1. The results include those changes, while the structures and the relaxation that follows a capture are the first cell's. Any other charge takes the change of the nearest one that was repeated without a trapped carrier. Counting from the valence-band top, the first cell alone gave (0/−1) at 0.86 eV.", "At the level (0/−1) the hole is localised on a single Ag (one with 4 Se neighbours). Its energy is taken from the orbital that it empties, in the distorted cell with that orbital filled, since r²SCAN would spread it out, and moves with the valence-band top from r²SCAN to HSE06.", "At a charge of −1, it has 4 Se at 2.62 Å, where Zn had 4 Se at 2.46 Å. At a charge of +1, with two unpaired electrons and 69% of the atoms' spin on one Ag and four Se, it has 4 Se at 2.57 to 2.61 Å, where Zn had 4 Se at 2.46 Å. At a charge of 0 the defect has the localised hole. 36% of its orbital is on one Ag, with 45% in all on four Se nearby. The Ag's 4 bonds to Se, of 2.62 Å, shorten by 0.04 Å.", "These energies put the crystal 14 meV per atom above its competing phases of other formulas, which is within the functional's error, so it is taken as level with them, which narrows the chemical potentials' range or fixes them.", "The following capture's numbers are only for information, and aren't settled, since the carrier is loosely trapped, and in an earlier test in GaN such a one's emission came out 0.8 eV too low, or 23% of its gap. At a charge of 0 the defect can capture an electron from the conduction-band bottom, which frees 1.77 eV. The atoms then move, by 2.8 amu^½ Å in mass-weighted distance, and give 0.23 eV to phonons, so the emission peaks at 1.54 eV. Of that relaxation, 0.10 eV is the correction for the cell's size, mostly for the ions' polarisation beyond it. The motion and its forces are only those within the cell. By the forces that set off that motion, the phonons' mean energy is 25 meV, and so the Huang–Rhys factor is 9.3. That makes the band 0.18 eV wide at half its height in the cold, and 0.27 eV at 300 K. The two states' parabolas cross 2.5 eV up, which is the classical barrier to capture without light. Any error in HSE06's gap passes into these energies.", "Where Ag has a partly filled d or f shell, its levels are less sure, since r²SCAN misplaces such a shell. The spin isn't settled, since in the first supercell, with no unpaired electrons the charge of +1 lies only about 0.07 eV higher than with two.", "The energy at a charge of +1 turns on whether one of its orbitals shifts with a band edge from r²SCAN to HSE06, so neither that nor its levels are settled. Whether a charge more positive than 0 is stable isn't known, since that turns on an energy that this method can't give.", "These numbers aren't settled, and are only for information. With the Fermi level at the valence-band top, the formation energy came out at 0.57 eV at a charge of +1. Counted from the valence-band top, the runs put the level (+1/0) at 0.20 eV.", "With the Fermi level less than 1.00 eV below the conduction-band bottom its energy is below zero, so it would form until it had pushed the Fermi level back.", "In GaN, two holes that spread as far over their neighbours as this one still came out about 0.2 eV too deep, or 6% of its gap, in the larger supercell. HSE06 often makes so wide a gap too narrow, by a few tenths of an eV or, in the widest, by over 2 eV, so levels may lie further from one edge or both than is given, and one just inside the true gap may be missed. The edges' error also passes into the formation energies of charged states, and of those with a shallow or localised carrier.", "The chemical potentials rest on energies at 0 K in r²SCAN, by our DFT code, of the elements, the host and any competing phases, each relaxed within its symmetry and searched for lower magnetic states in small cells. Those phases were picked from lists of known and predicted crystals by earlier calculations and learned potentials' estimates, so one may have been missed. Unmeasured cells that seem to be only the host with a little of the guest weren't counted.", "The potentials depend on a compound of which our lists have no measured structure. If it isn't really so stable, the defect would usually cost less."], "on HSE06": ["Our DFT code then relaxed the perfect cell and five of the defect's structures in HSE06, on the same lattice. The perfect cell's atoms hardly moved. The valence-band top and the gap of 2.64 eV are HSE06's by our DFT code for the crystal's own cell, whose atoms were relaxed likewise, but on a k-mesh and with its symmetry kept. That hardly changed the gap.", "At each structure's end our DFT code searched for a lower electronic state, with the net spin free. The atoms were held in that search, so it can miss a state that is lower only once they have moved. For the states that count it found none more than 0.03 eV lower.", "With r²SCAN, VASP also relaxed the states that are stable or nearly so in a larger supercell, of 96 atoms whose images lie 14.1 Å apart, and corrected them likewise. That changed their energies by −0.24 eV at +1, −0.01 eV at 0 and −0.01 eV at −1. HSE06 wasn't run in that cell, and its energies at those charges are given the same changes. Any other charge takes the change of the nearest one that was repeated without a trapped carrier. Where its own hole is spread and not trapped, that state takes the change of the one without it.", "As the Fermi level rises through the gap, the defect's charge goes from +1 to 0, then −1. (+1/0) lies 0.17 eV above the valence-band top and 2.47 eV below the conduction-band bottom. (0/−1) lies 0.54 eV above the valence-band top and 2.10 eV below the conduction-band bottom.", "Counting from the valence-band top, the study from r²SCAN's energies, in the same gap, has (+1/0) unsettled at 0.20 eV; (0/−1) at 0.87 eV. That study's energy at a charge of 0 isn't plain r²SCAN's, whose self-interaction tends to spread a carrier. The trapped hole's energy is taken from its orbital, as calculated in the same structure without that carrier. Not all of that study's levels are settled.", "At a charge of −1, it has 4 Se at 2.61 Å, where Zn had 4 Se at 2.46 Å. At a charge of 0, with one unpaired electron and 76% of the atoms' spin on one Ag and four Se, it has 4 Se at 2.59 Å, where Zn had 4 Se at 2.46 Å. At a charge of +1, with two unpaired electrons and 73% of the atoms' spin on four Se and one Ag, it has 4 Se at 2.55 to 2.60 Å, where Zn had 4 Se at 2.46 Å.", "The defect's own relaxation in HSE06 gained 0.01 eV at +1, 0.01 eV at 0 and 0.01 eV at −1. With self-interaction taken out, the study in r²SCAN traps a hole 0.87 eV from the valence-band top, at a charge of 0. Methods can differ by half an eV or more on such a carrier, even on one structure.", "At a charge of 0 the defect can capture an electron from the conduction-band bottom, which frees 2.10 eV. The atoms then move, by 3.1 amu^½ Å in mass-weighted distance, and give 0.25 eV to phonons, so the emission peaks at 1.85 eV. Of that relaxation, 0.10 eV is the correction for the cell's size, mostly for the ions' polarisation beyond it. The motion and its forces are only those within the cell. By the forces that set off that motion, the phonons' mean energy is 25 meV, and so the Huang–Rhys factor is 10.0. That makes the band 0.18 eV wide at half its height in the cold, and 0.28 eV at 300 K. The two states' parabolas cross 3.5 eV up, which is the classical barrier to capture without light. Any error in HSE06's gap passes into these energies. Stiff modes rule the phonons' mean energy, so the Huang–Rhys factor is a lower bound. This isn't the light of a transition within Ag's own d or f shells, which wasn't calculated. This hybrid's light, as it's calculated here, wasn't checked against measurement.", "Where Ag has a partly filled d or f shell, its levels are less sure, since its starting structures and spins come from semilocal functionals, and a hybrid too can misplace such a shell.", "HSE06 often makes so wide a gap too narrow, by a few tenths of an eV or, in the widest, by over 2 eV, so levels may lie further from one edge or both than is given, and one just inside the true gap may be missed.", "The search can miss holes that are trapped on separate anions, and the hybrid was given a further start for them only where its notes say so, on one choice of atoms. So a state with several holes may lie lower than any here, by some tenths of an eV or more, which would move or add levels on the valence band's side."], "on DD-RSH-CAM": ["Our DFT code then relaxed the perfect cell and five of the defect's structures in DD-RSH-CAM, on the same lattice. The perfect cell's atoms moved by up to 0.02 Å, which gained 0.03 eV, and the defect's structures were given the same moves beforehand. The valence-band top and the gap of 3.37 eV are DD-RSH-CAM's by our DFT code for the crystal's own cell, whose atoms were relaxed likewise, but on a k-mesh and with its symmetry kept. That widened the gap by 0.01 eV. DD-RSH-CAM's share of exact exchange falls from 100% at short range to 17% at long range, which is the inverse of the crystal's electronic permittivity, and is half way between at 0.4 Å.", "At each structure's end our DFT code searched for a lower electronic state, with the net spin free. The atoms were held in that search, so it can miss a state that is lower only once they have moved. For the states that count it found none more than 0.03 eV lower.", "With r²SCAN, VASP also relaxed the states that are stable or nearly so in a larger supercell, of 96 atoms whose images lie 14.1 Å apart, and corrected them likewise. That changed their energies by −0.24 eV at +1, −0.01 eV at 0 and −0.01 eV at −1. DD-RSH-CAM wasn't run in that cell, and its energies at those charges are given the same changes. Any other charge takes the change of the nearest one that was repeated without a trapped carrier. Where its own hole is spread and not trapped, that state takes the change of the one without it.", "As the Fermi level rises through the gap, the defect's charge goes from +1 to 0, then −1. (+1/0) lies 0.45 eV above the valence-band top and 2.93 eV below the conduction-band bottom. (0/−1) lies 0.78 eV above the valence-band top and 2.59 eV below the conduction-band bottom.", "Counting from the valence-band top, the study from r²SCAN's energies, in HSE06's gap of 2.6 eV, has (+1/0) unsettled at 0.20 eV; (0/−1) at 0.87 eV. That puts (0/−1) 1.77 eV below HSE06's conduction-band bottom. That study's energy at a charge of 0 isn't plain r²SCAN's, whose self-interaction tends to spread a carrier. The trapped hole's energy is taken from its orbital, as calculated in the same structure without that carrier. Not all of that study's levels are settled.", "At a charge of −1, it has 4 Se at 2.61 Å, where Zn had 4 Se at 2.47 Å. At a charge of 0, with one unpaired electron and 79% of the atoms' spin on four Se and one Ag, it has 4 Se at 2.59 Å, where Zn had 4 Se at 2.47 Å. At a charge of +1, with two unpaired electrons and 76% of the atoms' spin on four Se and one Ag, it has 4 Se at 2.55 to 2.61 Å, where Zn had 4 Se at 2.47 Å.", "The defect's own relaxation in DD-RSH-CAM gained 0.02 eV at +1, 0.01 eV at 0 and 0.01 eV at −1. With self-interaction taken out, the study in r²SCAN traps a hole 0.87 eV from the valence-band top, at a charge of 0. Methods can differ by half an eV or more on such a carrier, even on one structure.", "At a charge of 0 the defect can capture an electron from the conduction-band bottom, which frees 2.59 eV. The atoms then move, by 3.2 amu^½ Å in mass-weighted distance, and give 0.26 eV to phonons, so the emission peaks at 2.33 eV. Of that relaxation, 0.10 eV is the correction for the cell's size, mostly for the ions' polarisation beyond it. The motion and its forces are only those within the cell. By the forces that set off that motion, the phonons' mean energy is 25 meV, and so the Huang–Rhys factor is 10. That makes the band 0.19 eV wide at half its height in the cold, and 0.28 eV at 300 K. The two states' parabolas cross 5.2 eV up, which is the classical barrier to capture without light. Any error in DD-RSH-CAM's gap passes into these energies. Stiff modes rule the phonons' mean energy, so the Huang–Rhys factor is a lower bound. This isn't the light of a transition within Ag's own d or f shells, which wasn't calculated. This hybrid's light, as it's calculated here, wasn't checked against measurement.", "Where Ag has a partly filled d or f shell, its levels are less sure, since its starting structures and spins come from semilocal functionals, and a hybrid too can misplace such a shell.", "The search can miss holes that are trapped on separate anions, and the hybrid was given a further start for them only where its notes say so, on one choice of atoms. So a state with several holes may lie lower than any here, by some tenths of an eV or more, which would move or add levels on the valence band's side."]}, "run_times": ["HSE06 single point, with a search for lower states, in our DFT code, 2 runs (48 atoms): 62 to 203 s each on 8 vCPUs (AMD EPYC, Intel Xeon).", "HSE06 relaxation, with a search for lower states, in our DFT code, 6 runs (48 atoms): 72 to 930 s each on 8 vCPUs (AMD EPYC, Intel Xeon).", "HSE06 band edges of the host in our DFT code, 2 runs (8 atoms): 8 to 10 s each on 16 vCPUs (AMD EPYC).", "HSE06 relaxation of the host's own cell in our DFT code (8 atoms): 14 s on 8 vCPUs (AMD EPYC).", "DD-RSH-CAM single point, with a search for lower states, in our DFT code, 2 runs (48 atoms): 88 to 267 s each on 8 vCPUs (AMD EPYC).", "DD-RSH-CAM relaxation, with a search for lower states, in our DFT code, 6 runs (48 atoms): 170 to 2,496 s each on 8 vCPUs (AMD EPYC, Intel Xeon).", "DD-RSH-CAM band edges of the host in our DFT code, 2 runs (8 atoms): 12 to 16 s each on 16 vCPUs (AMD EPYC).", "DD-RSH-CAM relaxation of the host's own cell in our DFT code (8 atoms): 32 s on 8 vCPUs (Intel Xeon).", "HSE06 single point of a reference in our DFT code, 2 runs (1 to 2 atoms): 9 to 24 s each on 8 vCPUs (AMD EPYC).", "r²SCAN single point, with a search for lower states, in our DFT code, 4 runs (48 atoms): 37 to 210 s each on 8 vCPUs (AMD EPYC, Intel Xeon).", "r²SCAN single point of a reference in our DFT code, 2 runs (1 to 2 atoms): 4 s each on 8 vCPUs (AMD EPYC)."]}